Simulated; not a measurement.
{"formula": "PuIBrCl", "space_group": "Imm2", "property": "magnetic ordering temperature, exchange couplings and magnons", "method": {"name": "r²SCAN+rVV10 fit to collinear orders' energies, with a classical Monte Carlo", "program": "The DFT code and UppASD 6.0.2", "known_error": "Our tests had too few crystals with such spins to give its error."}, "notes": ["These values belong to the calculated collinear order, which may well not be the real one, and another order would have others.", "The couplings are from the energies of collinear orders, with the relaxed crystal held. 16 runs were made, in cells of up to 16 atoms. The k-meshes have 36 to 81 points.", "The Curie–Weiss temperature is much rougher than an ordering temperature, and can have the wrong sign where couplings compete.", "With the same couplings, quantum spins S would have mean-field and Curie–Weiss temperatures (S + 1)/S times as large as these classical ones.", "The remaining notes are on the crystal's structure and ground state.", "A partly filled 5f shell has several states in r²SCAN, and a calculation can end in one that is up to 0.1 eV per atom above the lowest, with another gap and another ranking of the magnetic orders.", "r²SCAN puts the filled 5f levels of plutonium too high and the empty ones too low, so the real gap may be much wider than r²SCAN's, as it was by 1.5 to 2 eV in our tests of three dioxides.", "r²SCAN+rVV10 can choose the wrong magnetic order, or give one to a crystal that really has none."], "caution": "Some of these results are doubtful; see the notes after them.", "structure": {"cell": {"a": 4.376, "b": 5.452, "c": 12.308}, "sites": [["Pu", "2a", 0, 0, 0], ["I", "2b", 0, 0.5, 0.3218], ["Br", "2b", 0, 0.5, 0.6512], ["Cl", "2b", 0, 0.5, -0.0052]], "relaxed_in": "r²SCAN+rVV10", "starting_structure": "a calculated one from the Alexandria database"}, "values": {"curie_temperature_K": null}, "ground_state": {"method": "r²SCAN+rVV10", "program": "dft", "energy_above_hull_meV_per_atom": 64, "magnetic_order": "ferromagnetic", "kind_of_order_is_decided_in_this_method": false}, "notes_on_the_results": {"notes": ["The fit is too poor for any of the figures below to be given as a value. Such a misfit comes from couplings of more than two spins, from orbitals that are filled differently in different orders, or from longer couplings than could be fitted.", "They are fitted to E = −Σ J e·e over pairs of unit vectors, so a positive J favours parallel spins. There are 5 couplings, out to 8.8 Å, which take in those of longer bonds. Of the couplings, 4 are too small to tell from none, and taken as none. The fit misses the energies by 3.0 meV per spin, where those energies span 21 meV per spin. The spins are Pu 5.0 μB, by the orders' net moments. Spin–orbit coupling is left out, and the functional describes the f moments of Pu badly, so what follows may be far from the truth.", "The chief couplings in meV, each with the first atom's number of such neighbours: Pu–Pu +2.18 (8 at 7.08 Å).", "All of one atom's couplings add up to: Pu +17.4 meV.", "In the model this order is stable against every small turn, so no spiral, canting or other order lies lower.", "In a classical Monte Carlo (UppASD) it orders at 52 K, against 67 K in mean field. The Curie–Weiss temperature is +67 K for these classical spins.", "Magnons, by UppASD's linear spin-wave theory without anisotropy: their band is 14 meV wide, and the stiffness D of ħω = Dq² is 38 meV Å², the geometric mean of three principal values that run from 17 to 130. That is an exchange stiffness A of 0.52 pJ/m.", "The remaining notes are on the crystal's structure and ground state.", "The ground state's moments on plutonium are the spins alone, without the orbital moments that spin–orbit coupling brings. The real moments on plutonium, and their order, may be quite different, or they may vanish.", "The magnetic order is undecided, since the lowest states are too close to rank with confidence."]}, "run_times": {"this_property": ["r²SCAN+rVV10 single point, 12 runs (spin-polarised): from 39 s (8 atoms, 80 k-points) to 5.1 min (16 atoms, 36 k-points) on 16 vCPUs (Intel Xeon), summing to 31 min.", "r²SCAN+rVV10 single point, 4 runs (8 atoms, 72 k-points, spin-polarised): 77 s to 1.7 min each on 4 vCPUs (AMD EPYC), summing to 5.8 min.", "UppASD, classical Heisenberg Monte Carlo temperature scan with the model's ground state and spin waves (1 spin and 4 couplings per cell, supercells of some thousands of spins): 18 s on 16 vCPUs (Intel Xeon).", "Together these used 8.8 vCPU-hours."]}}